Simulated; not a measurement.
{"formula": "WO3N2H4", "space_group": "P3_221", "property": "Bader charges", "method": {"name": "r²SCAN+U+rVV10 (U = 3 eV on W), with Bader's analysis of the density", "program": "our DFT code", "known_error": "In our tests on over 100 crystals, our DFT code's and VASP's mean charges of an element differed by 0.01 e in the median, and by about 0.3 e at most, in perchlorates, where our DFT code's match a calculation with all the electrons."}, "notes": ["Sites are numbered by element in the order of the structure's list, and are given only where an element's atoms differ by 0.05 e or more.", "A Bader charge is not an oxidation state: in a salt it's usually smaller, and in an alloy it also counts how the atoms share the space.", "Our own script averages the atoms' charges, and gives any maximum of the density on a bond between two like atoms of a non-metal or metalloid to those atoms.", "The values leave out spin–orbit coupling.", "The remaining notes are on the crystal's structure and ground state.", "In our tests on oxides, the gap in r²SCAN with a U missed measured ones by 0.5 eV on average, and was about as often too wide as too narrow.", "With spin–orbit coupling a gap in r²SCAN+U+rVV10 is usually too narrow, so it needn't be nearer the real one than the gap without."], "structure": {"cell": {"a": 5.749, "c": 9.195}, "sites": [["W", "3a", 0.1915, 0, "2/3"], ["O", "3b", 0.7995, 0, "1/6"], ["O", "6c", 0.2378, 0.4936, 0.2527], ["N", "6c", 0.006, 0.2567, 0.7547], ["H", "6c", 0.1242, 0.4512, 0.7199], ["H", "6c", 0.184, 0.3883, 0.9457]], "relaxed_in": "r²SCAN+U+rVV10 (U = 3 eV on W)", "starting_structure": "a measured one from the Crystallography Open Database"}, "values": {"mean_charges_e": {"W": 3.07, "O": -1.08, "N": -0.83, "H": 0.46}, "charges_of_unlike_sites_e": {"O1": -1.17, "O2": -1.04}, "mean_basin_volumes_Å3": {"W": 9.4, "O": 15.2, "N": 11.0, "H": 2.7}}, "ground_state": {"method": "r²SCAN+U+rVV10", "program": "our DFT code", "energy_above_hull_meV_per_atom": 101, "magnetic_order": "none"}, "run_times": {"this_property": ["Our DFT code, r²SCAN+U+rVV10 single point with Bader charges (30 atoms, 196 k-points): 10 s on 16 vCPUs (AMD EPYC)."]}}